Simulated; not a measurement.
{"series": "Loss of NHtBu from Bi(NHtBu)Z2 as a radical, in the gas", "what_changes": "the ligand Z, which stays", "about": "These values are gathered from the members' own records, and the series may have further members that aren't given here. A pair of members is compared in the methods that have both. The methods disagree on it if two put it in opposite orders, each by more than any stated margin, and it's otherwise too close to tell if one is within that margin. Signs are counted likewise. A percentage is null where the mean size is within the margin. Agreement between methods doesn't show that they're right.", "quantities": [{"quantity": "the reaction's enthalpy at 298 K, in kJ/mol", "methods_and_checks": ["Single points, in Gaussian bases, on PBE0-D3(BJ) structures, with shared vibrational and spin–orbit terms. CCSD(T) is in a triple-zeta basis, with MP2's correction to quadruple zeta. A member may never have been made. The check that follows covers only the members that are marked as within it. On 36 measured main-group bond enthalpies (nearly all to H, halogens or alkyls, and none of them to Ga or In), ωB97M-V is off by a mean of 10 kJ/mol (3.1%), and passes the marks that were set beforehand."], "members": [{"member": "BiH2(NHtBu) (Z = H)", "ωB97M-V": 187.1, "PBE0-D3(BJ)": 183.3, "r²SCAN-D4": 171.7, "ωB97M(2)": 197.1, "CCSD(T)": 194.0}, {"member": "BiMe2(NHtBu) (Z = Me)", "ωB97M-V": 208.2, "PBE0-D3(BJ)": 202.1, "r²SCAN-D4": 192.4, "ωB97M(2)": 218.7, "CCSD(T)": 215.3}, {"member": "BiCl2(NHtBu) (Z = Cl)", "ωB97M-V": 214.6, "PBE0-D3(BJ)": 211.7, "r²SCAN-D4": 203.6, "ωB97M(2)": 227.5, "CCSD(T)": 224.0}, {"member": "Bi(NHtBu)3 (Z = NHtBu, tert-butylamido)", "ωB97M-V": 220.0, "PBE0-D3(BJ)": 212.9, "r²SCAN-D4": 202.6, "ωB97M(2)": 229.9}], "agreement": {"margin": 4.0, "all methods": {"on_each_member's_sign": {"agree": 4, "disagree": 0}, "on_each_pair's_order": {"agree": 5, "disagree": 0, "too_close_to_tell": 1}}, "PBE0-D3(BJ) against ωB97M-V": {"on_each_member's_sign": {"agree": 4, "disagree": 0}, "on_each_pair's_order": {"agree": 5, "disagree": 0, "too_close_to_tell": 1}, "mean_difference": -4.97, "mean_absolute_difference_as_percent_of_the_mean_size": 2.4, "mean_absolute_difference_in_changes_between_members_as_percent_of_their_mean_size": 14.2}, "r²SCAN-D4 against ωB97M-V": {"on_each_member's_sign": {"agree": 4, "disagree": 0}, "on_each_pair's_order": {"agree": 5, "disagree": 0, "too_close_to_tell": 1}, "mean_difference": -14.9, "mean_absolute_difference_as_percent_of_the_mean_size": 7.2, "mean_absolute_difference_in_changes_between_members_as_percent_of_their_mean_size": 18.6}, "ωB97M(2) against ωB97M-V": {"on_each_member's_sign": {"agree": 4, "disagree": 0}, "on_each_pair's_order": {"agree": 5, "disagree": 0, "too_close_to_tell": 1}, "mean_difference": 10.8, "mean_absolute_difference_as_percent_of_the_mean_size": 5.2, "mean_absolute_difference_in_changes_between_members_as_percent_of_their_mean_size": 9.0}, "CCSD(T) against ωB97M-V": {"on_each_member's_sign": {"agree": 3, "disagree": 0}, "on_each_pair's_order": {"agree": 3, "disagree": 0}, "mean_difference": 7.8, "mean_absolute_difference_as_percent_of_the_mean_size": 3.8, "mean_absolute_difference_in_changes_between_members_as_percent_of_their_mean_size": 9.1}}}, {"quantity": "the length of the bond that breaks, in Å", "methods_and_checks": ["Relaxed in PBE0-D3(BJ), in the DFT code. On 33 measured gas-phase bond lengths, PBE0-D3(BJ) is off by a mean of 0.009 Å (0.5%), and passes the marks that were set beforehand."], "members": [{"member": "BiH2(NHtBu) (Z = H)", "PBE0-D3(BJ)": 2.14}, {"member": "BiMe2(NHtBu) (Z = Me)", "PBE0-D3(BJ)": 2.152}, {"member": "BiCl2(NHtBu) (Z = Cl)", "PBE0-D3(BJ)": 2.09}, {"member": "Bi(NHtBu)3 (Z = NHtBu, tert-butylamido)", "PBE0-D3(BJ)": 2.138}]}]}